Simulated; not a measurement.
{"material": "amorphous SiO₂/largely crystalline HfO₂ with an oxide layer of 75% Sr and 25% Nd", "family": "dipole layers between amorphous silica and largely crystalline hafnia", "design": {"dopant": "Nd", "codopant": "Sr", "share": 75}, "added_cations_1e14_per_cm2": {"Nd": 1.81, "Sr": 5.44}, "method": "Learned potentials made this structure. NEP89 quenched the two films, and PET-MAD relaxed them, and then, with every mass set to 25 u, melted the middle of the stack at 5000 K, held it at 3200 K for 4.5 ps, cooled it to 1400 K in 9 ps and then to 100 K, and relaxed it. r²SCAN in our DFT code at 500 eV (PAW, Γ point, dipole correction) then relaxed it for up to 12 steps, towards 0.12 eV/Å. Atoms tagged 0 stayed where the potentials put them, and those tagged 2 moved as one body. The undoped stacks' and crystalline oxides' values were calculated beforehand in our DFT code, with the same PAW files. A threshold shift is the vacuum step of a blank, which is the same stack with a layer of HfO₂, less this stack's. The learned potential is poor for open 4f shells, so it melted La in place of Nd, and only the DFT relaxation tells the two apart. There Nd is trivalent, with its 4f electrons held in the core, so their levels are left out of the gap.", "check_against_measurements": "This method missed its check: for six elements, differences between mean shifts were 0.32 V off, where 0.25 was allowed and predicting no change gives 0.44. That supports a large change's direction, and not its size. The other quantities are unchecked. No measured shift was compared for Nd. Measured with Sr alone, in other stacks: the most negative of five caps of unknown dose (Kirsch et al., Applied Physics Letters, 2008), whose shifts were 0.25 to 0.6 V in size (Sivasubramani et al., VLSI Symposium 2007).", "limits": "There is no silicon channel, gate metal or fixed charge, and the layer was put at the interface by hand. The potentials have no explicit long-range electrostatics. PET-MAD's energies favour large dipoles more than r²SCAN's do, so it probably exaggerates differences between layers. The slab's free faces can set its gap. The melt's height is fixed by an assumed volume for each oxide, which the added thickness mostly repeats.", "note": "This is one small glass. Its step scatters from glass to glass by 0.6 to 1.2 V, depending on the layer, so only the mean of many is a prediction. A state's shares are as our DFT code divides it among the atoms, and another division would give other shares.", "caution": "Some of these results are doubtful; see the notes after them.", "zero_of_the_shifts": "The blank only adds HfO₂ to HfO₂, which should shift nothing, yet its vacuum step lies 0.26 ± 0.05 V from that of the stack with no layer, for an unknown cause. So the zero of these shifts is unsure by about that much, and those from the blank were mostly more negative than the measured ones.", "threshold_shift_of_all_cells_V": {"mean": -0.955, "standard_error": 0.083, "cells": 128, "mean_from_the_stack_with_no_layer": -0.69}, "r2SCAN": {"vacuum_step_hafnia_less_silica_eV": -1.216, "slab_gap_eV": 3.951, "highest_filled_state_shares": {"O": 0.95, "Si": 0.01, "Hf": 0.02, "Nd": 0.01, "Sr": 0.01}, "lowest_empty_state_shares": {"O": 0.4, "Si": 0.0, "Hf": 0.6, "Nd": 0.0, "Sr": 0.0}, "threshold_shift_V": -0.728, "largest_force_left_eV_per_angstrom": 0.102, "dopants": {"Nd": {"effective_coordination_number": 5.8, "oxygen_bond_angstrom": 2.411, "share_of_its_oxygens_on_Si": 0.67, "share_of_its_oxygens_on_Hf": 0.5}, "Sr": {"effective_coordination_number": 5.15, "oxygen_bond_angstrom": 2.531, "share_of_its_oxygens_on_Si": 0.67, "share_of_its_oxygens_on_Hf": 0.48}}, "Si_O_Si_bridges": 40, "oxygens_on_one_Si": 16, "O_O_bonds": 0}, "structure_from_the_learned_potentials": {"cell_angstrom": [10.5, 10.5, 29.0], "elements": "O O O O O Si Si O Si Si Si Si O O O O O O Si O O O Si O Si Si O Si Si O O O O O O Si O O O O Si O O O O Si Si Si O O O Si Si Si O O O O O O O Si O O O Si O O Si Si O O Hf Hf O Hf Hf O Hf O O O O O Hf O O O O Hf O O Hf Hf Hf Hf Hf O Hf O O Hf Hf O O O O O O O O Hf O O Hf O Hf O O O O O Hf O O Hf O O O O O Hf O O O O Hf O Hf O O O Hf O O Nd Sr O Sr O Sr Sr O O O O Sr O O Nd Sr", "tags": "11100010101011010011110001001100010111001110101101010011110111000111000021212112221112111112212111112221211122222222222121111112212221112112122211111111111111111", "positions_angstrom": [[0.48, 5.594, 11.081], [1.209, 7.855, 9.655], [9.595, 9.306, 14.08], [3.056, 2.138, 5.186], [9.836, 2.84, 7.478], [6.588, 8.017, 8.435], [9.086, 5.307, 14.883], [6.633, 6.939, 7.231], [2.782, 8.159, 9.278], [5.746, 5.693, 6.743], [6.758, 2.001, 10.463], [9.728, 3.36, 5.924], [9.144, 9.602, 10.173], [4.381, 0.143, 13.295], [7.892, 8.933, 8.281], [1.881, 0.667, 12.034], [4.562, 0.267, 6.353], [6.863, 2.815, 7.419], [8.344, 8.248, 10.57], [2.676, 2.09, 14.188], [7.311, 0.172, 13.526], [6.852, 7.653, 10.03], [1.737, 2.535, 6.019], [1.404, 1.349, 7.096], [3.181, 6.99, 6.599], [0.291, 6.508, 9.767], [0.522, 5.616, 8.428], [4.098, 9.515, 7.22], [8.795, 10.042, 12.911], [2.915, 7.248, 13.04], [2.936, 9.624, 8.371], [5.341, 8.984, 8.109], [10.031, 4.957, 6.049], [0.848, 3.035, 11.697], [1.696, 6.51, 6.197], [0.572, 1.44, 11.367], [3.633, 7.714, 10.597], [1.365, 4.844, 13.533], [3.284, 7.019, 8.233], [5.412, 4.876, 8.104], [2.723, 0.634, 13.5], [0.467, 1.456, 9.697], [7.712, 3.078, 11.094], [1.871, 3.975, 6.788], [5.986, 0.932, 11.419], [6.883, 3.196, 5.824], [1.388, 4.566, 11.964], [4.021, 3.985, 16.959], [3.531, 8.483, 6.097], [4.51, 5.205, 17.959], [0.426, 2.668, 5.064], [3.708, 6.549, 11.806], [5.512, 3.273, 8.219], [0.095, 1.511, 8.051], [9.248, 6.97, 10.108], [8.157, 8.667, 12.119], [2.914, 5.051, 11.47], [9.186, 6.15, 13.519], [6.562, 4.777, 5.694], [5.819, 2.35, 13.682], [7.358, 0.938, 9.361], [8.394, 10.317, 8.941], [9.449, 0.382, 7.953], [4.343, 6.039, 6.018], [8.344, 2.953, 5.216], [5.836, 0.904, 13.008], [5.512, 2.782, 9.721], [5.162, 6.019, 12.246], [0.892, 5.282, 6.889], [4.426, 1.811, 5.977], [4.299, 2.592, 7.4], [5.72, 2.302, 5.129], [7.368, 1.833, 23.506], [0.365, 2.96, 19.569], [2.115, 0.69, 23.926], [0.185, 8.525, 19.732], [3.867, 1.84, 23.506], [9.111, 1.92, 19.79], [1.478, 6.155, 17.205], [2.112, 5.943, 23.934], [0.364, 3.093, 21.927], [9.115, 8.383, 23.875], [5.671, 9.62, 20.228], [0.073, 7.162, 18.223], [5.832, 0.384, 18.194], [5.62, 0.689, 23.929], [7.737, 5.752, 15.654], [1.998, 1.725, 19.813], [2.042, 9.361, 20.298], [7.324, 3.045, 19.7], [9.088, 4.336, 20.313], [0.362, 5.618, 22.119], [3.862, 7.093, 23.504], [3.728, 2.562, 19.92], [9.115, 9.751, 22.397], [6.332, 5.936, 16.996], [7.361, 8.294, 19.77], [5.47, 4.293, 20.31], [9.131, 5.718, 18.813], [9.048, 9.618, 20.256], [9.112, 5.941, 23.936], [0.364, 1.836, 23.507], [5.616, 9.754, 22.401], [5.562, 1.747, 19.813], [5.614, 5.945, 23.933], [5.666, 7.534, 16.202], [5.278, 4.108, 15.936], [3.86, 2.621, 17.814], [7.367, 0.368, 22.108], [5.614, 3.132, 23.881], [9.116, 3.128, 23.889], [2.114, 9.757, 22.397], [2.112, 8.384, 23.869], [0.364, 8.344, 21.917], [7.365, 7.09, 23.506], [0.364, 0.371, 22.111], [9.114, 4.5, 22.414], [7.374, 3.091, 21.928], [5.611, 8.386, 23.875], [9.053, 7.108, 20.231], [3.866, 8.345, 21.917], [0.238, 2.019, 17.757], [4.064, 5.717, 19.831], [2.763, 7.048, 18.961], [8.855, 0.709, 16.198], [9.198, 0.652, 18.125], [7.46, 9.7, 18.247], [7.37, 8.34, 21.919], [3.864, 5.618, 22.12], [3.972, 9.952, 18.168], [3.868, 0.371, 22.113], [5.615, 4.506, 22.411], [2.117, 3.131, 23.881], [9.0, 3.701, 14.726], [7.499, 4.497, 18.275], [0.182, 9.799, 18.191], [0.363, 7.092, 23.503], [5.388, 7.194, 19.776], [3.844, 8.721, 19.685], [9.114, 0.685, 23.927], [5.858, 0.371, 16.234], [7.367, 5.617, 22.12], [2.112, 4.504, 22.41], [3.867, 3.093, 21.924], [7.292, 1.874, 18.019], [0.756, 7.459, 13.98], [4.06, 4.059, 13.69], [9.735, 0.726, 12.142], [0.743, 3.147, 15.287], [2.598, 4.485, 16.376], [4.052, 8.539, 14.85], [2.025, 0.41, 17.122], [2.058, 7.483, 15.934], [7.629, 7.06, 18.127], [2.524, 4.337, 20.185], [10.427, 5.724, 15.808], [7.522, 5.313, 11.794], [0.365, 4.628, 18.389], [2.148, 10.023, 14.519], [7.25, 2.272, 15.61], [7.699, 9.018, 15.82]]}, "structure_after_r2SCAN": {"cell_angstrom": [10.5, 10.5, 29.0], "elements": "O O O O O Si Si O Si Si Si Si O O O O O O Si O O O Si O Si Si O Si Si O O O O O O Si O O O O Si O O O O Si Si Si O O O Si Si Si O O O O O O O Si O O O Si O O Si Si O O Hf Hf O Hf Hf O Hf O O O O O Hf O O O O Hf O O Hf Hf Hf Hf Hf O Hf O O Hf Hf O O O O O O O O Hf O O Hf O Hf O O O O O Hf O O Hf O O O O O Hf O O O O Hf O Hf O O O Hf O O Nd Sr O Sr O Sr Sr O O O O Sr O O Nd Sr", "tags": "11100010101011010011110001001100010111001110101101010011110111000111000021212112221112111112212111112221211122222222222121111112212221112112122211111111111111111", "positions_angstrom": [[0.491, 5.634, 11.066], [1.214, 7.872, 9.638], [9.653, 9.306, 14.019], [3.056, 2.138, 5.186], [9.836, 2.84, 7.478], [6.588, 8.017, 8.435], [9.114, 5.452, 14.811], [6.633, 6.939, 7.231], [2.786, 8.171, 9.267], [5.746, 5.693, 6.743], [6.788, 2.0, 10.426], [9.728, 3.36, 5.924], [9.114, 9.634, 10.182], [4.415, 0.236, 13.245], [7.892, 8.933, 8.281], [1.93, 0.744, 11.977], [4.562, 0.267, 6.353], [6.863, 2.815, 7.419], [8.331, 8.261, 10.573], [2.678, 2.137, 14.172], [7.361, 0.216, 13.508], [6.847, 7.653, 10.029], [1.737, 2.535, 6.019], [1.404, 1.349, 7.096], [3.181, 6.99, 6.599], [0.29, 6.532, 9.752], [0.522, 5.616, 8.428], [4.098, 9.515, 7.22], [8.83, 10.064, 12.88], [2.889, 7.262, 12.962], [2.936, 9.624, 8.371], [5.341, 8.984, 8.109], [10.031, 4.957, 6.049], [0.851, 3.082, 11.659], [1.696, 6.51, 6.197], [0.593, 1.485, 11.343], [3.663, 7.743, 10.567], [1.414, 4.882, 13.496], [3.284, 7.019, 8.233], [5.412, 4.876, 8.104], [2.758, 0.705, 13.441], [0.475, 1.477, 9.68], [7.775, 3.058, 11.036], [1.871, 3.975, 6.788], [6.055, 0.922, 11.392], [6.883, 3.196, 5.824], [1.408, 4.603, 11.93], [4.104, 4.107, 16.861], [3.531, 8.483, 6.097], [4.595, 5.32, 17.858], [0.426, 2.668, 5.064], [3.712, 6.562, 11.756], [5.512, 3.273, 8.219], [0.095, 1.511, 8.051], [9.253, 7.005, 10.084], [8.139, 8.69, 12.118], [2.926, 5.076, 11.4], [9.282, 6.178, 13.385], [6.562, 4.777, 5.694], [5.891, 2.429, 13.596], [7.332, 0.946, 9.291], [8.381, 10.324, 8.928], [9.449, 0.382, 7.953], [4.343, 6.039, 6.018], [8.344, 2.953, 5.216], [5.893, 0.955, 12.98], [5.53, 2.801, 9.728], [5.161, 6.048, 12.226], [0.892, 5.282, 6.889], [4.426, 1.811, 5.977], [4.299, 2.592, 7.4], [5.72, 2.302, 5.129], [7.395, 1.994, 23.382], [0.412, 3.1, 19.444], [2.142, 0.85, 23.802], [0.195, 8.682, 19.622], [3.894, 2.001, 23.382], [9.142, 2.09, 19.648], [1.573, 6.295, 17.149], [2.139, 6.104, 23.81], [0.392, 3.254, 21.803], [9.142, 8.544, 23.751], [5.691, 9.773, 20.1], [0.169, 7.274, 18.17], [5.853, 0.543, 18.08], [5.647, 0.85, 23.805], [7.762, 6.028, 15.491], [2.03, 1.878, 19.783], [2.066, 9.488, 20.162], [7.354, 3.21, 19.569], [9.129, 4.499, 20.191], [0.39, 5.779, 21.995], [3.89, 7.254, 23.379], [3.757, 2.707, 19.806], [9.143, 9.912, 22.273], [6.394, 6.079, 16.898], [7.385, 8.449, 19.647], [5.523, 4.453, 20.19], [9.187, 5.871, 18.7], [9.067, 9.784, 20.144], [9.14, 6.102, 23.812], [0.391, 1.997, 23.382], [5.644, 9.915, 22.277], [5.606, 1.906, 19.711], [5.642, 6.106, 23.809], [5.647, 7.669, 16.17], [5.372, 4.183, 15.842], [3.911, 2.752, 17.714], [7.395, 0.529, 21.984], [5.642, 3.292, 23.757], [9.143, 3.289, 23.765], [2.141, 9.918, 22.273], [2.139, 8.545, 23.745], [0.391, 8.505, 21.792], [7.393, 7.251, 23.382], [0.391, 0.532, 21.987], [9.142, 4.661, 22.29], [7.402, 3.252, 21.803], [5.638, 8.546, 23.751], [9.076, 7.271, 20.116], [3.893, 8.506, 21.793], [0.338, 2.098, 17.661], [4.123, 5.861, 19.717], [2.846, 7.178, 18.788], [8.911, 0.857, 16.068], [9.227, 0.809, 17.996], [7.483, 9.863, 18.139], [7.397, 8.501, 21.795], [3.891, 5.778, 21.996], [3.984, 10.119, 18.061], [3.896, 0.532, 21.989], [5.642, 4.666, 22.287], [2.144, 3.292, 23.757], [8.985, 3.84, 14.767], [7.555, 4.657, 18.145], [0.146, 9.888, 18.039], [0.39, 7.253, 23.379], [5.439, 7.346, 19.649], [3.872, 8.87, 19.553], [9.141, 0.845, 23.803], [5.898, 0.506, 16.125], [7.394, 5.778, 21.996], [2.139, 4.665, 22.286], [3.894, 3.254, 21.8], [7.309, 2.039, 17.882], [0.782, 7.464, 13.934], [4.067, 4.104, 13.654], [9.771, 0.751, 12.118], [0.756, 3.27, 15.312], [2.695, 4.64, 16.262], [4.092, 8.553, 14.676], [2.002, 0.346, 16.871], [2.082, 7.614, 15.851], [7.696, 7.224, 17.994], [2.559, 4.505, 20.048], [10.452, 5.895, 15.719], [7.528, 5.272, 11.803], [0.393, 4.735, 18.222], [2.194, 10.051, 14.41], [7.267, 2.363, 15.517], [7.731, 9.112, 15.761]]}, "notes_on_the_results": {"known_limit": "Where our DFT code holds a lanthanide's 4f shell in the core, it uses pslibrary's PAW files with an added f projector. That projector was set by agreement with VASP, so a repeat in VASP isn't wholly independent. "}, "run_times": ["melt and quench of 2 cells with the learned potential PET-MAD, 64 runs (161 atoms): 1,930 to 5,712 s each on 4 vCPUs (AMD EPYC, Intel Xeon).", "r²SCAN relaxation in our DFT code, 128 runs (161 atoms): 146 to 1,354 s each on 16 vCPUs (AMD EPYC, Intel Xeon).", "HSE06 single point in our DFT code, 4 runs (161 atoms): 535 to 1,103 s each on 16 vCPUs (AMD EPYC, Intel Xeon)."]}